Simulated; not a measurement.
{"defect": "W in place of Zr", "place": "2.6 Å from the electrode's outer plane at interface 1", "stack": "orthorhombic Hf₀.₅Zr₀.₅O₂ between W(001) electrodes with 6.0 more O per nm²", "series": ["W in place of the oxide's cation, in a stack of orthorhombic Hf₀.₅Zr₀.₅O₂ between W(001) electrodes with 6.0 more O per nm², by its depth", "Impurities in place of the oxide's cation at interface 1, in a stack of orthorhombic Hf₀.₅Zr₀.₅O₂ between W(001) electrodes with 6.0 more O per nm², by the element", "W in place of the oxide's cation at the interface, for orthorhombic Hf₀.₅Zr₀.₅O₂ between electrodes, by the electrode"], "model": "The clean cell has 274 atoms and an area of 133 Å², with sides of 11.4 and 11.7 Å. It repeats the electrode and the oxide with no vacuum, so it's a shorted capacitor with two interfaces, whose outer planes of metal are 18.6 Å apart. The electrode is 6 atomic planes of bcc W(001). It's strained by +3.0% and −1.2% in the plane, to fit the oxide, which has r²SCAN's lattice. The oxide has 8 O atoms beyond its formula for each interface. Its interior is polarised across the layers, from interface 2 towards interface 1, and its planes of Hf and Zr alternate. From interface 1 to 2, its planes of 10 cations have 18, 20, 20, 20, 20, 20 and 18 O atoms before, between and after them. The learned potential PET-MAD annealed its faces from 2200 K, with springs that kept the electrode whole and the layers from mixing. r²SCAN took the lowest of 3 such stacks, tried 14 local disturbances on it (none of the last round lowered it by over 0.06 eV), and relaxed its atoms and period. It is one model, and a real interface has many structures. ", "method": "Plane-wave PAW DFT, with waves that fade out about a cutoff of 510 eV and end at 561, a shifted 2×2×1 k-mesh and 0.2 eV of Gaussian smearing, extrapolated to none. The meta-GGA r²SCAN relaxed all the atoms. The screened hybrid HSE06, the meta-GGA LAK and the GGA PBEsol are single points on its structures. Each functional's last run had a search for lower electronic states, and a free spin unless a note says otherwise. A hybrid gives the oxide the widest gap of these, and is the least suited to the metal. The learned potential PET-MAD relaxed 14 starts at this site. r²SCAN relaxed 3 of the resulting forms. Before r²SCAN's lowest form was chosen, another learned potential relaxed 64 distortions of the best so far, and r²SCAN relaxed 3 of the new forms that it gave. The lattice is the clean stack's. Every formation energy includes r²SCAN's step to a 4×4×1 mesh, which is −0.00 eV. The oxide's band edges are its bulk's in the same functional, lined up by the potential at its inner atoms. The cell is neutral, so any charge on the defect comes from the electrodes, whose Fermi level sets it. Every value is for this cell's 7.5 × 10¹³ defects per cm², with no correction to a lone defect. Inside the oxide that density favours smaller charges, lowers a positive defect's levels and raises a negative one's. No value has vibrations or temperature.", "known_errors": "Against 10 measured barriers for electrons, in stacks with stoichiometric interfaces, HSE06 was 1.34 eV off on average (42% of their size), mostly too low. That failed our check, as it did no better between like cases than predicting no change. Against 8 measured barriers for electrons, in stacks with oxidised interfaces, HSE06 was 0.80 eV off on average (25% of their size), mostly too low. That failed our check, as it did no better between like cases than predicting no change. A defect's shift of the barrier had the measured sign in 9 of 9 cases in HSE06, as a median over sites, though 7 of those medians were under 0.1 eV. No formation energy or size of a shift was checked. Where this model's barriers differ from a real gate's, a defect inside the oxide can take another charge there, and its energy differs by about its charge times that. In r²SCAN, doubling the cell's area (at one k-point) lowered the formation energies of charged defects inside the oxide by 0.07 to 0.21 eV in HfO₂ (four cases, averaging 3.5% of their mean size) and by 0.4 to 0.5 eV in SiO₂ (three, 23%). It moved two in amorphous Al₂O₃ by −0.1 and +0.7 eV, the second of which had rebuilt the small cell's glass, and two at an interface by up to 0.06 eV. A harder search, from other random starts, agreed within 0.02 eV in 22 of 23 sampled cases, and lowered one O vacancy in a glass by 1.4 eV (23%). Both used only PET-MAD. Further starts from another learned potential lowered 5 of 50 cases by over 0.1 eV, by a median of 0.4 eV (19%) and up to 4.8, and the method says whether this case had those. No search annealed, so a lower form can still be missed, above all in a glass.", "notes": ["In LAK the spins of far atoms differ from the clean stack's, which adds noise to that energy."], "conventions": "A formation energy exchanges atoms with bcc W and hcp Zr. A solid element has its r²SCAN structure and no spin, and a hybrid's energy for a metal is a doubtful zero. Edges and peaks count from the Fermi level, and the near atoms' places from the defect, with z rising through the oxide from interface 1 to 2. The barrier runs from the Fermi level to the oxide's conduction edge. The bands' shift fades towards a far electrode because the two are shorted. The barrier's shift follows that of the bands back to the nearer interface, and a positive one raises the electrode's effective work function. A peak is one in the density of Kohn–Sham states on the oxide's atoms near the defect, between −5 and +2.8 eV, and isn't a charge transition level. An orbital of both spins that lay wholly on those atoms would count as two states.", "the_site_in_the_clean_stack_in_r²SCAN": [{"atom": "Zr93", "bonds_angstrom": ["O 2.05", "O 2.15", "O 2.16", "O 2.18", "O 2.27", "O 2.30", "O 2.33"], "bader_charge": 2.53}], "formation_energy_eV": {"HSE06": 5.66, "LAK": 5.28, "r²SCAN": 5.55, "PBEsol": 5.32}, "electron_barrier_of_the_clean_interface_eV": {"HSE06": 1.6, "LAK": 1.27, "r²SCAN": 1.24, "PBEsol": 1.06}, "shift_of_that_barrier_eV": {"HSE06": -0.03, "LAK": -0.03, "r²SCAN": -0.04, "PBEsol": -0.09}, "agreement_of_the_functionals": {"formation_energy": "the same sign in all, with a spread of 0.38 eV, or 7% of its mean size", "shift_of_the_barrier": "the same sign in all, with a spread of 0.06 eV"}, "relaxed_structure": {"r²SCAN": {"bonds_angstrom": {"W275": {"O81": 1.98, "O84": 2.04, "O88": 2.06, "O101": 2.07, "O266": 2.16, "O107": 2.19, "O113": 2.29}}, "broken_bonds_angstrom": {"W71–O84": 2.89}, "largest_move_of_a_host_atom_angstrom": {"within 5 Å": 0.26, "beyond": 0.1}, "near_atoms_angstrom": {"W275": [0.0, 0.0, 0.0], "O81": [-1.79, -0.6, -0.58], "O84": [-0.26, 1.89, -0.74], "O88": [1.66, 0.48, -1.12], "O101": [0.0, -1.45, 1.48], "O266": [0.23, -1.88, -1.03], "O107": [1.57, 0.61, 1.4], "O113": [-0.89, 1.31, 1.65], "W66": [-1.09, -1.14, -2.48], "W70": [0.57, 1.43, -2.57], "O112": [-2.66, -0.84, 2.02], "Zr96": [0.68, -3.36, 0.48], "Hf127": [1.76, -1.13, 2.76], "Zr98": [3.13, 1.56, 0.1], "Zr94": [-1.16, 3.27, 0.53], "Hf125": [0.97, 2.16, 2.76], "O86": [2.47, -2.88, -0.56]}}}, "other_minima_without_the_electronic_search": {"r²SCAN": [{"eV_higher": 0.42, "bonded_to": "four O and one W"}, {"eV_higher": 0.55, "bonded_to": "six O"}, {"eV_higher": 0.77, "bonded_to": "six O"}]}, "electrons": {"HSE06": {"oxide_edges_nearest_the_defect_in_the_clean_stack_eV": {"valence": -3.95, "conduction": 1.62}, "those_edges_as_the_layer_of_defects_shifts_them_eV": {"valence": -3.97, "conduction": 1.6}, "peaks_that_it_adds_in_that_gap": [{"eV": -1.02, "state": "filled", "states_on_the_near_atoms": 0.8, "mostly_on": ["W275"]}], "bader_electrons_gained_by_the_electrode": 0.19, "bader_charges": {"W275": 2.44, "O81": -1.25, "O84": -1.26, "O88": -1.25, "O101": -1.36, "O266": -1.27, "O107": -1.37}, "their_changes_from_the_clean_stack": {"O81": 0.06, "O84": 0.06, "O88": 0.04, "O101": 0.04, "O266": 0.03, "O107": 0.03}, "spin_on_the_near_atoms_muB": 0.99, "shift_of_the_oxide's_bands_eV_by_distance_from_that_interface": {"4 Å": -0.02, "7 Å": -0.02, "10 Å": -0.02, "12 Å": -0.02, "15 Å": -0.01}}, "LAK": {"oxide_edges_nearest_the_defect_in_the_clean_stack_eV": {"valence": -3.29, "conduction": 1.29}, "those_edges_as_the_layer_of_defects_shifts_them_eV": {"valence": -3.31, "conduction": 1.27}, "peaks_that_it_adds_in_that_gap": [{"eV": -0.59, "state": "filled", "states_on_the_near_atoms": 0.8, "mostly_on": ["W275"]}], "bader_electrons_gained_by_the_electrode": 0.19, "bader_charges": {"W275": 2.47, "O81": -1.26, "O84": -1.27, "O88": -1.26, "O101": -1.36, "O266": -1.28, "O107": -1.37}, "their_changes_from_the_clean_stack": {"O81": 0.05, "O84": 0.05, "O88": 0.04, "O101": 0.04, "O266": 0.03, "O107": 0.03}, "spin_on_the_near_atoms_muB": 1.11, "shift_of_the_oxide's_bands_eV_by_distance_from_that_interface": {"4 Å": -0.02, "7 Å": -0.02, "10 Å": -0.02, "12 Å": -0.02, "15 Å": -0.01}}, "r²SCAN": {"oxide_edges_nearest_the_defect_in_the_clean_stack_eV": {"valence": -3.19, "conduction": 1.26}, "those_edges_as_the_layer_of_defects_shifts_them_eV": {"valence": -3.21, "conduction": 1.24}, "peaks_that_it_adds_in_that_gap": [{"eV": -1.22, "state": "filled", "states_on_the_near_atoms": 0.4, "mostly_on": ["W275"]}, {"eV": -0.4, "state": "filled", "states_on_the_near_atoms": 0.8, "mostly_on": ["W275"]}], "bader_electrons_gained_by_the_electrode": 0.2, "bader_charges": {"W275": 2.41, "O81": -1.23, "O84": -1.24, "O88": -1.23, "O101": -1.33, "O266": -1.25, "O107": -1.35}, "their_changes_from_the_clean_stack": {"O81": 0.06, "O84": 0.06, "O88": 0.04, "O101": 0.04, "O266": 0.03, "O107": 0.03}, "spin_on_the_near_atoms_muB": 0.9, "shift_of_the_oxide's_bands_eV_by_distance_from_that_interface": {"4 Å": -0.03, "7 Å": -0.03, "10 Å": -0.02, "12 Å": -0.02, "15 Å": -0.01}}, "PBEsol": {"oxide_edges_nearest_the_defect_in_the_clean_stack_eV": {"valence": -2.8, "conduction": 1.08}, "those_edges_as_the_layer_of_defects_shifts_them_eV": {"valence": -2.85, "conduction": 1.03}, "peaks_that_it_adds_in_that_gap": [{"eV": -1.14, "state": "filled", "states_on_the_near_atoms": 0.4, "mostly_on": ["W275"]}, {"eV": -0.11, "state": "at the Fermi level", "states_on_the_near_atoms": 0.8, "mostly_on": ["W275"]}], "bader_electrons_gained_by_the_electrode": 0.23, "bader_charges": {"W275": 2.33, "O81": -1.16, "O84": -1.18, "O88": -1.17, "O101": -1.27, "O266": -1.19, "O107": -1.29}, "their_changes_from_the_clean_stack": {"O81": 0.07, "O84": 0.06, "O88": 0.04, "O101": 0.05, "O266": 0.03, "O107": 0.04}, "spin_on_the_near_atoms_muB": 0.65, "shift_of_the_oxide's_bands_eV_by_distance_from_that_interface": {"4 Å": -0.05, "7 Å": -0.06, "10 Å": -0.05, "12 Å": -0.04, "15 Å": -0.02}}}, "run_times": ["search of the defect's forms with the learned potential PET-MAD (274 atoms): 132 s on 16 vCPUs (Intel Xeon).", "relaxation with r²SCAN, 8 runs (274 atoms): 97 to 1,174 s each on 32 vCPUs (AMD EPYC, Intel Xeon).", "single point with r²SCAN, 4 runs (274 atoms): 347 to 1,282 s each on 32 vCPUs (AMD EPYC, Intel Xeon).", "relaxations with a learned potential, and not DFT (274 atoms): 17 s on one shared H100.", "single point with r²SCAN (274 atoms): 47 s on one H100.", "single point with HSE06 (274 atoms): 322 s on one H200.", "single point with HSE06 (274 atoms): 419 s on one H100.", "single point with LAK, 2 runs (274 atoms): 3,324 to 4,591 s each on 32 vCPUs (AMD EPYC).", "single point with PBEsol, 2 runs (274 atoms): 509 to 1,056 s each on 32 vCPUs (AMD EPYC, Intel Xeon)."]}